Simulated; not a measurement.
{"formula": "RhPb2", "space_group": "I4/mcm", "property": "relaxed structure and formation energy", "method": {"name": "r²SCAN", "program": "dft", "known_error": "On alloys and other crystals with few anions or none in our tests, it missed measured formation enthalpies by 0.05 eV per atom and volumes by 1.5% on average. Its competing phases and elements may have used one too. Put on one zero, their energies agreed within 0.13 meV per atom in nine of ten, but about one magnetic run in fifty ended in another state."}, "notes": ["A learned potential took the relaxation's first steps, and DFT finished it. No distortion of lower symmetry was looked for, except any that an order of spins or orbitals brings, so the crystal may be unstable against one.", "The values with spin–orbit coupling rest on a further run, with no atom moved. All the others leave it out. In our tests on four compounds of Pb, formation energies lay 0.12 eV per atom below measured enthalpies on average without the coupling, and 0.03 below with it.", "The hull is built from a list of measured and predicted phases of these elements, in the same method. Most of those were relaxed by a learned potential and then loosely by DFT, which in a few left the potential's cell as it was.", "In our tests the cohesive energies of 22 transition metals missed by 0.4 eV per atom on average, and a compound carries its elements' errors in proportion.", "Without spin–orbit coupling, which lowers free atoms of Tl, Pb, Bi and Po, the cohesive energy is too high.", "The states at the Fermi level are averaged over about 0.1 eV.", "The formation energy is relative to fcc Rh and fcc Pb."], "structure": {"cell": {"a": 6.722, "c": 5.886}, "sites": [["Rh", "4a", 0, 0, 0.25], ["Pb", "8h", 0.1657, 0.6657, 0]], "relaxed_in": "r²SCAN", "before_relaxation": {"source": "a measured one from the Crystallography Open Database", "space_group": "I4/mcm", "cell": {"a": 6.674, "c": 5.831}, "sites": [["Rh", "4a", 0, 0, 0.25], ["Pb", "8h", 0.166, 0.666, 0]]}}, "values": {"formation_energy_eV_per_atom": -0.11, "energy_above_hull_meV_per_atom": 13, "cohesive_energy_eV_per_atom": 3.8, "band_gap_eV": 0.0, "states_at_fermi_level_per_eV_per_atom": 0.49, "unenhanced_sommerfeld_coefficient_mJ_per_K2_per_mol_of_atoms": 1.16, "density_g_per_cm3": 12.92, "volume_Å3_per_atom": 22.16, "magnetic_order": "none", "formation_energy_with_spin_orbit_eV_per_atom": -0.079, "band_gap_with_spin_orbit_eV": 0.0, "states_at_fermi_level_with_spin_orbit_per_eV_per_atom": 0.49, "dimensions_of_bonding": 3, "is_polar": false, "nearest_neighbours_Å": {"Rh–Pb": 2.91}, "neighbours": {"Rh": "8 Pb at 2.91 Å and 2 Rh at 2.94 Å", "Pb": "4 Rh at 2.91 Å and 11 Pb at 3.15 to 3.69 Å"}, "lowest_mixture_of_other_formulas": [{"formula": "RhPb4", "space_group": "P3_121", "share_of_atoms": 0.556, "formation_energy_eV_per_atom": -0.097, "structure_is_by_analogy": true}, {"formula": "RhPb", "space_group": "P-62m", "share_of_atoms": 0.444, "formation_energy_eV_per_atom": -0.156, "structure_is_from": "our own calculations"}], "energy_above_that_mixture_meV_per_atom": 13}, "measured": ["Measured at an unlisted temperature: a = 6.674 Å and c = 5.831 Å (Havinga et al., Journal of the Less-Common Metals 27, 169, 1972; COD 1524519). The relaxed volume is 2.4% larger. In the measured cell, the relaxed fractional coordinates put every atom within 0.01 Å of its measured place.", "Measured: band gap 0 eV (C16, a metal, no gap).", "Measured: volume 21.64 Å³/atom (diffraction)."], "notes_on_the_results": {"notes": ["The RhPb in the mixture lies 9 meV per atom below a measured form, which is in space group P6/mmm (COD 1537877).", "Another structure of this formula, one built by analogy with a form of RhSn₂, in space group Cmce, lies 5 meV per atom below the crystal, which counts as a tie, and its volume is about 4% larger.", "The relaxed crystal is itself among the listed phases, one from the Materials Project, and the Materials Project or the COD lists a sample in its space group.", "No lower state came from starting with parallel or opposed spins."]}, "run_times": {"relaxation_and_ground_state": ["r²SCAN single point, 10 runs: from 8 s (6 atoms, 4×4×4 k-mesh, spin-polarised) to 28 s (6 atoms, 256 k-points, spin-polarised, light settings) on 4 vCPUs (AMD EPYC), summing to 2.5 min.", "r²SCAN single point (12 atoms, 128 k-points, spin-polarised, light settings): 13 s on 16 vCPUs (AMD EPYC).", "r²SCAN relaxation (6 atoms, 7×7×7 k-mesh, 5 steps): 12 s on 4 vCPUs (AMD EPYC).", "r²SCAN single point with band energies (6 atoms, 7×7×7 k-mesh, bands at 150 k-points): 21 s on 4 vCPUs (AMD EPYC).", "r²SCAN single point with density of states (6 atoms, 192 k-points, 1,536-point k-mesh for the density of states): 15 s on 4 vCPUs (AMD EPYC).", "r²SCAN+SOC single point with density of states (6 atoms, 192 k-points, 1,536-point k-mesh for the density of states): 14 s on 16 vCPUs (AMD EPYC).", "Together these used 20 vCPU-minutes."]}}